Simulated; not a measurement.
{"formula": "La3Te4", "space_group": "I-43d", "property": "sound speeds, the Debye temperature, and rough estimates of the thermal conductivity", "method": {"name": "Christoffel's equation for sound, starting from the crystal as relaxed in SCAN", "program": "VASP 6.6.1", "run_in": "SCAN", "by_quantity": ["Debye temperature, longitudinal speed of sound, transverse speed of sound: SCAN, from the elastic constants"], "in_general": "The elastic constants, from strained cells in the ground state's own method, give the speeds and the Debye temperature. Cahill's model gives the conductivity of a glass, and Slack's formula a rough one for the crystal, with no scattering calculated and the anharmonicity guessed from Poisson's ratio. In our test on 51 measured crystals, with r²SCAN's elastic constants, Slack's was typically off by a factor of 2.6, either way. The ground state's own program gives the stresses. Our own scripts fit the elastic constants to them, and apply the published formulas."}, "caution": "Some of these results are doubtful; see the notes after them.", "structure": {"cell": {"a": 9.692}, "sites": [["La", "12a", 0.375, 0, 0.25], ["Te", "16c", 0.0755, 0.0755, 0.0755]], "relaxed_in": "SCAN", "starting_structure": "a measured one from the Crystallography Open Database"}, "values": {"longitudinal_sound_speed_of_a_polycrystal_in_km/s": 3.52, "shear_sound_speed_of_a_polycrystal_in_km/s": 1.83, "Debye_mean_of_the_sound_speeds_in_km/s": 2.04, "highest_sound_speed_in_any_direction_in_km/s": 3.61, "lowest_sound_speed_in_any_direction_in_km/s": 1.75, "acoustic_impedance_of_a_polycrystal_in_MRayl": 23.8, "Debye_temperature_from_the_elastic_constants_in_K": 191, "least_lattice_thermal_conductivity_at_300_K_by_Cahill's_model_in_W/(m_K)": 0.38, "lattice_thermal_conductivity_at_300_K_by_Slack's_formula_in_W/(m_K)": null}, "notes_on_the_results": {"notes": ["Sound, from the elastic constants by VASP's SCAN: in a polycrystal 3.52 km/s lengthwise and 1.83 in shear, from a bulk modulus of 53.9 GPa, a shear modulus of 22.6 GPa and a density of 6.76 g/cm³. Its acoustic impedance is 23.8 MRayl.", "The three waves' speeds in km/s are 3.61, 1.75 and 1.75 along a. Over all directions they range from 1.75 to 3.61.", "Debye temperature: 191 K, from a mean speed of 2.04 km/s, which is over the single crystal's directions and weights the slowest waves most.", "Cahill's model gives 0.38 W/(m K) at 300 K for the conductivity that its lattice would have as a glass, which is roughly the least that it could have.", "In SCAN it is a metal, whose electrons carry and scatter heat, so Slack's estimate is left out.", "A strain moves atoms by up to 0.08 Å, so a constant may depend on the strain's size."]}, "run_times": {"this_calculation": ["The learned potential PET-OMat, finite-difference Hessian to precondition DFT's relaxation, 3 runs (14 atoms): 8 to 9 s each on 4 vCPUs (AMD EPYC), summing to 26 s.", "VASP, SCAN relaxation in a fixed cell for the elastic constants, 2 runs (14 atoms, 7×7×7 k-mesh): 18 min (4 steps) and 31 min (12 steps) on 32 vCPUs (AMD EPYC).", "VASP, SCAN relaxation in a fixed cell for the elastic constants (14 atoms, 7×7×7 k-mesh, 2 steps): 6.9 min on 16 vCPUs (AMD EPYC).", "VASP, SCAN single point for the elastic constants (14 atoms, 7×7×7 k-mesh): 11 min on 4 vCPUs (AMD EPYC).", "Together these used 29 vCPU-hours."]}}